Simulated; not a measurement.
{"formula": "FeRu4Ir4", "space_group": "I4/mmm", "property": "Mössbauer parameters", "of": {"nucleus": "193Ir"}, "method": {"name": "r²SCAN", "program": "dft", "known_error": "These runs use the DFT code's usual PAW data, as the ground state did."}, "notes": ["The hyperfine field rests on the calculated magnetic order, leaves out its orbital and dipolar parts, which can be as large, and isn't given as a value. It has hardly been tested at this nucleus, and may be several times off.", "Spin–orbit coupling is left out, which can move the gradients at and beside Ir. In our tests it moved some heavy elements' by next to nothing, and Bi's in Bi₂Se₃ by over half.", "The gradients are those of the magnetic state, whose order, uneven filling of the orbitals or slight distortion can give a site a gradient or an asymmetry that the structure's symmetry forbids.", "The remaining notes are on the crystal's structure and ground state.", "r²SCAN puts the magnetic metals Cr, Fe and Co too low in energy beside many of their compounds, so one that has been made can seem unstable, most of all where that element is among its competing phases.", "r²SCAN can give a metal moments that are too large, or that the real one lacks, and can choose the wrong order."], "values": {"sites": {"Ir": {"isomer_shift_mm_per_s": 0.73, "quadrupole_splitting_mm_per_s": 0.53, "Vzz_1e21_V_per_m2": 3.4, "asymmetry": 0.31, "Vzz_axis": "along c", "contact_hyperfine_field_T": null}}}, "structure": {"cell": {"a": 8.064, "c": 3.795}, "sites": [["Fe", "2a", 0, 0, 0], ["Ru", "8i", 0.338, 0, 0], ["Ir", "8h", 0.3324, 0.3324, 0]], "relaxed_in": "r²SCAN", "starting_structure": "a calculated one from the Alexandria database"}, "ground_state": {"method": "r²SCAN", "program": "dft", "energy_above_hull_meV_per_atom": 83, "magnetic_order": "ferromagnetic"}, "notes_on_the_results": {"notes": ["The parameters are for atoms at rest. Velocities are for the γ ray of 73 keV. The splitting has the sign of eQVzz, for the ground level's tabulated quadrupole moment Q of +751 mb (Stone, IAEA, INDC(NDS)-0833, 2021).", "At Ir the calculation gives a contact hyperfine field of −22.6 T, counted as positive along the crystal's net spin moment.", "By Löwdin's projections in the DFT code, Ir's d orbitals hold 7.86 electrons, and dxy + dx²−y² − (dxz + dyz)/2 − dz² is −0.02, with z along the axis of Vzz. These counts move charge from anions to cations, so they compare only between sites with like neighbours, and to about 0.03 electron. A positive imbalance makes Vzz more positive, but uneven p orbitals, which aren't counted, often outweigh it.", "The isomer shift is against Ir metal, from the density at the nucleus by a straight line that is fitted to the measured shifts of 7 sites. So few sites make the known error itself unsure, and five of them are complex ions, which we calculated in salts of our own choice."]}, "run_times": {"this_property": ["r²SCAN single point with electric field gradients (9 atoms, 3,000 k-points, spin-polarised): 71 s on 16 vCPUs (Intel Xeon).", "r²SCAN single point with electric field gradients on a coarser k-mesh as a check (9 atoms, 1,536 k-points, spin-polarised): 98 s on 4 vCPUs (Intel Xeon).", "r²SCAN single point (9 atoms, 648 k-points, spin-polarised): 73 s on 4 vCPUs (AMD EPYC).", "Together these used 30 vCPU-minutes."]}}